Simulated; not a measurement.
{"formula": "TaRu", "space_group": "Pmma", "property": "relaxed structure and formation energy", "method": {"name": "r²SCAN", "program": "dft", "known_error": "On alloys and other crystals with few anions or none in our tests, it missed measured formation enthalpies by 0.05 eV per atom and volumes by 1.5% on average. Its competing phases and elements may have used any of our builds. Put on one zero, their energies agreed within 0.13 meV per atom in nine of ten, but about one magnetic run in fifty ended in another state."}, "notes": ["A learned potential took the relaxation's first steps, and DFT finished it. No distortion of lower symmetry was looked for, except any that an order of spins or orbitals brings, so the crystal may be unstable against one.", "The values with spin–orbit coupling rest on a further run, with no atom moved. All the others leave it out.", "The hull is built from a list of measured and predicted phases of these elements, in the same method. Most of those were relaxed by a learned potential and then loosely by DFT, which in a few left the potential's cell as it was.", "In our tests the cohesive energies of 22 transition metals missed by 0.4 eV per atom on average, and a compound carries its elements' errors in proportion.", "The states at the Fermi level are averaged over about 0.1 eV.", "A label such as Ta1 counts that element's sites, in the structure's order.", "The formation energy is relative to bcc Ta and hcp Ru."], "values": {"formation_energy_eV_per_atom": -0.401, "energy_above_hull_meV_per_atom": 27, "cohesive_energy_eV_per_atom": 7.53, "band_gap_eV": 0.0, "states_at_fermi_level_per_eV_per_atom": 0.45, "unenhanced_sommerfeld_coefficient_mJ_per_K2_per_mol_of_atoms": 1.06, "density_g_per_cm3": 14.88, "volume_Å3_per_atom": 15.73, "magnetic_order": "none", "formation_energy_with_spin_orbit_eV_per_atom": -0.411, "band_gap_with_spin_orbit_eV": 0.0, "states_at_fermi_level_with_spin_orbit_per_eV_per_atom": 0.46, "dimensions_of_bonding": 3, "is_polar": false, "nearest_neighbours_Å": {"Ta–Ru": 2.63}, "neighbours": {"Ta1": "8 Ru (4 at 2.63, 2 at 2.72 and 2 at 2.75 Å) and 6 Ta (2 at 3.05, 2 at 3.23 and 2 at 3.31 Å)", "Ta2": "8 Ru at 2.70 to 2.83 Å and 6 Ta at 2.77 to 3.45 Å", "Ru1": "8 Ta (2 at 2.72, 2 at 2.75 and 4 at 2.81 Å) and 6 Ru (2 at 3.05, 2 at 3.10 and 2 at 3.14 Å)", "Ru2": "8 Ta at 2.63 to 2.83 Å and 5 Ru at 3.05 to 3.14 Å"}, "lowest_mixture_of_other_formulas": [{"formula": "Ta3Ru4", "space_group": "Pnma", "share_of_atoms": 0.636, "formation_energy_eV_per_atom": -0.403, "structure_is_by_analogy": true}, {"formula": "Ta5Ru3", "space_group": "Cmmm", "share_of_atoms": 0.364, "formation_energy_eV_per_atom": -0.357, "structure_is_from": "Alexandria"}], "energy_above_that_mixture_meV_per_atom": -15}, "measured": ["Measured on RuTa (L1_0, P4/mmm): density 14.83 g/cm³.", "Measured on TaRu (P4/mmm): volume 15.96 Å³/atom (diffraction).", "Measured on TaRu (P4/mmm): volume 15.79 Å³/atom (diffraction)."], "structure": {"cell": {"a": 13.654, "b": 3.049, "c": 4.534}, "sites": [["Ta", "2e", 0.25, 0, 0.1858], ["Ta", "4i", 0.0773, 0, 0.6985], ["Ru", "2f", 0.25, 0.5, 0.682], ["Ru", "4j", 0.0933, 0.5, 0.1876]], "relaxed_in": "r²SCAN", "before_relaxation": {"source": "a calculated one from the Open Quantum Materials Database", "space_group": "Pmma", "cell": {"a": 13.727, "b": 3.064, "c": 4.566}, "sites": [["Ta", "2e", 0.25, 0, 0.1864], ["Ta", "4i", 0.0775, 0, 0.6987], ["Ru", "2f", 0.25, 0.5, 0.6829], ["Ru", "4j", 0.0928, 0.5, 0.1888]]}}, "notes_on_the_results": {"notes": ["The crystal lies 27 meV per atom above another structure of this formula, one from our own calculations in space group P2/m. That structure has a formation energy of −0.429 eV per atom and 15.8 Å³ per atom, and is listed with 12 atoms in its primitive cell. On its own mesh of k-points, that structure's gap is zero in r²SCAN.", "Another structure of this formula, a measured one (COD 1523017) in space group P4/mmm, lies 49 meV per atom above the crystal.", "The relaxed crystal is itself among the listed phases, one from OQMD.", "No lower state came from starting with parallel or opposed spins."]}, "run_times": {"relaxation_and_ground_state": ["The learned potential PET-MAD, first guess at the structure, which DFT may not use (12 atoms): 13 s on 4 vCPUs (AMD EPYC).", "r²SCAN single point, 9 runs (12 atoms): from 14 s (168 k-points, light settings) to 42 s (168 k-points, spin-polarised, light settings) on 4 vCPUs (Intel Xeon), summing to 4.0 min.", "r²SCAN single point, 4 runs (spin-polarised, light settings): from 10 s (24 atoms, 100 k-points) to 31 s (24 atoms, 84 k-points) on 16 vCPUs, summing to 67 s.", "r²SCAN relaxation, 2 runs (12 atoms): 9 s (192 k-points, 7 steps) and 12 s (468 k-points, 5 steps) on 16 vCPUs (AMD EPYC).", "r²SCAN single point with band energies (12 atoms, 216 k-points, bands at 236 k-points): 8 s on 16 vCPUs (AMD EPYC).", "r²SCAN single point with density of states (12 atoms, 120 k-points, 960-point k-mesh for the density of states): 8 s on 16 vCPUs (AMD EPYC).", "r²SCAN+SOC single point with density of states (12 atoms, 120 k-points, 960-point k-mesh for the density of states): 25 s on 16 vCPUs (AMD EPYC).", "Together these used 51 vCPU-minutes."]}}